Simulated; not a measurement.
{"film": "amorphous In₂O₃ (in cells of 150 atoms)", "defect": "one H in an oxygen vacancy", "series": "Single H atoms in oxygen vacancies in amorphous In₂O₃ (in cells of 150 atoms), from site to site", "method": "Plane-wave PAW DFT in our DFT code, at the one k-point (¼, ¼, ¼) and at the film's own fixed lattice. r²SCAN found the structures, with the middle of a smooth cutoff at 330 eV in the searches and then at 540 eV. HSE06, DD-PBE0 and HISS are single points at those structures, at 510 eV. DD-PBE0 has 1/ε∞ = 0.238 of exact exchange, by the film's calculated ε∞, and HISS is a double range-separated hybrid. An even number of electrons was relaxed without spin, and then tested for a lower magnetic state in r²SCAN, but in the hybrids only at saddles with a narrow gap. \"HSE06, relaxed\" is no single point, but has each structure converged again in HSE06. At each charge DFT relaxed starting structures about the site, and for a full shell that stayed there a learned potential proposed more. The lowest form at the site was taken, which needn't be the lowest in the cell. Where hops were searched, it then settled, step by step, into any lower minimum that it reaches with its electrons kept, either over less than 0.2 eV or, if that minimum is no hop away, by a way no higher than its lowest hop. Values are for the settled form unless they say otherwise. Only forms with the H on metal were searched, and a hydroxyl beside trapped electrons may lie lower, as one did by 1.1 eV in r²SCAN in a cell of amorphous SnO₂. Further electrons count as the defect's if a metal within 4.2 Å of the H has a good share of them, so their trap may be a new bond beside it. Some starts at −1 moved metals, an O or the H by 1 to 3 Å to make room for one, and how fast such a form arises is unknown. The learned potential followed up only the first round of those starts, and only where that gave a new or lower form. A formation energy has the Fermi level at the conduction edge, counts O from ½O₂ and H from ½H₂ at rest, and has Kumagai and Oba's correction for a charge's images. A level (q/q′) is the Fermi level at which those charges tie. Levels are counted from the same method's conduction edge in the perfect cell, with its atoms at rest, so a negative one is in the gap and a positive one in the band. That edge is at Γ, from a 2×2×2 mesh. Electrons that spread over more than a quarter of the atoms are the band's, and give no value. Atoms' shares and charges, lengths and harmonic wavenumbers are r²SCAN's. A free energy adds the ideal gas and three modes for each atom that comes or goes, and no other change in the film's vibrations or edges. To see whether the glass itself had relaxed, each full shell's form was undone, with any missing O put back in the best of up to 25 holes. A form one hop away wasn't, and may include such a gain. It's the end of one of the lowest few hops, and others may end lower. A metal counts as bonded to O and to H within 2.65 and 2.45 Å for In. A bond to O is broken or made if it passes that by 0.15 Å on both sides. Coordinates are in Å from the O, the vacant site, the H or the middle of two H.", "film's_making": "The film is modelled by 6 cubic and periodic cells of 150 atoms, with no surface and no hydrogen of their own. They're fully oxidised (In at +3), so no cation dopes them, and they have no carriers. A learned potential cooled each from a melt, at 30 K/ps from 1,900 to 700 K, at no pressure. 6 more of this film's cells were dropped for beginning to crystallise. r²SCAN relaxed the cells to zero pressure, though a cube keeps a shear stress, mostly of 1 to 2 GPa, and aged them: it put a vacancy (neutral, and +2) or a proton at each O, or a hydride beside each metal atom, relaxed, undid that and relaxed again, and kept forms that were over 0.04 eV lower with no O–O or metal–metal bond. A wider search can still find lower ones. A sputtered or ALD film isn't made so, and its structure may differ.", "known_errors": "A random sample of defects was repeated, across some tens of amorphous oxides of In or Sn with various other cations. At the same structures, 34 r²SCAN levels differed in VASP by 0.03 eV, and 70 formation energies by 0.05 (root mean squares; 2 and 4% of the gap). From each method's conduction edge, 136 levels lay on average 0.53 eV higher in r²SCAN than in the RPA with G₀W₀'s edge, and 0.38 higher in HSE06 (20 and 14% of G₀W₀'s gap). DD-PBE0's and HISS's differed from the RPA's by 2 and 4% of it (root mean squares), though their gaps are 19 and 23% wider. None of those was a one-electron level, or that of a hydroxyl's own search. The following tests are of the same methods in amorphous In–Ga–Zn oxides, and not in this film. At 34 sites r²SCAN's search was repeated with twice the effort and another seed. Of their 60 forms, 49 kept their energy within 0.05 eV. Seven came out lower, by up to 0.4 eV (about 30% of r²SCAN's gap), and four higher, by up to 0.75. Forms in five compositions were relaxed again in cells eight times as large, in r²SCAN at the lower cutoff and with no new search. Some bare vacancies then gave their electrons to the band, and fell by 0.4 to 1.5 eV (30% of r²SCAN's gap or more), so the small cell can hold forms that a film wouldn't. They were all three neutral ones whose filled level lay within 0.3 eV of the conduction edge, three of 13 from there to 0.7, and seven of nine at +1 within 0.6, but none of 13 deeper forms. With electrons kept at the defect, 39 levels moved by 0.05 eV (root mean square; 4% of that gap), and 81 formation energies by 0.06, but 20 others, in which more than five atoms move over 0.5 Å, by 0.18 (15%). Those tests were made before starts that rearrange the film were added at −1. With about twice the starts, that form's energy then stayed within 0.05 eV at 11 of 16 sites, fell at two, by up to 0.7 eV (about half of r²SCAN's gap), and rose at three, by up to 0.5. In cells eight times as large, 20 forms with two electrons trapped beside one H were relaxed again too. Five of the nine whose filled level lay over r²SCAN's conduction edge or within 0.3 eV of it gave them to the band, but none of 11 deeper ones. With their electrons kept, their levels moved by 0.05 eV (root mean square; 3% of r²SCAN's gap).", "lab_check": "Nothing that this method gives for defects in this film has been checked against measurements. Against six measured amorphous oxides with Sn or Mg, HSE06's gaps were on average 31% too narrow, and HISS's and DD-PBE0's 12 and 15% off (root mean squares). What follows is of the same method in oxides of In, Ga and Zn alone. We found no measured thermodynamic level or formation energy of this defect in an amorphous film, so those and their trends with composition are unchecked. In crystalline ZnO, r²SCAN makes H on an O site a shallow donor, as is observed. Five of hydrogen's harmonic wavenumbers in crystalline ZnO and In₂O₃ were 5.3% from measured ones in r²SCAN (root mean square, with the stretches' anharmonicity taken out), which just misses our bar of 5%. This defect's two were 8% low and 5% high. HSE06's gap of amorphous InGaZnO₄ is 21% under measured ones, and DD-PBE0's and HISS's are 8 to 9% over.", "cell": {"atoms": "In60 O90", "side_Å": 12.49, "film's_density_g/cm³": 7.01}, "site": "cell 5, site 60 (In4), an O that was chosen at random, apart from its cell's others", "that_O_in_the_perfect_film": {"its_metals_(and_how_many_O_each_has)": "In at 2.19 Å (6 O), In at 2.23 Å (6 O), In at 2.30 Å (6 O), In at 2.36 Å (6 O)", "Bader_charge_e": -1.31, "electron's_potential_energy_over_the_mean_at_O_eV": 0.37, "atoms_within_3.5_Å_xyz": "O 0.00 0.00 0.00; In 0.94 0.84 1.79; In 1.25 1.04 -1.53; In -1.52 1.72 0.09; In 1.22 -2.01 0.10; O -1.86 0.36 1.88; O 2.35 1.45 0.33; In -2.12 -1.55 1.00; O 2.08 -0.97 -1.68; O 0.00 2.69 -1.18; O -0.29 -2.49 1.59; O -0.06 2.74 1.40; O -0.03 0.08 -3.08; O 2.37 -1.04 1.70; O 0.04 -2.96 -1.44; O -2.88 -1.30 -1.03; O -2.45 1.64 -1.81"}, "cell's_gap_eV": {"r²SCAN": 0.99, "HSE06": 1.89, "DD-PBE0": 2.47, "HISS": 2.83, "HSE06, relaxed": 1.95}, "calculated_static_permittivity_in_the_correction": 16.6, "charges": [{"charge": "+1", "starting_structures": "28", "hydrogen_is": "H on metal", "hydrogen": [{"nearest_O_Å": 2.468, "its_metals": "In at 2.07 Å (6 O), In at 2.12 Å (5 O), In at 2.34 Å (5 O)", "Bader_charge_e": -0.51}], "from_the_chosen_site_Å": 0.39, "film's_change": {"furthest_move": "O by 0.51 Å", "move_over_0.5_Å": "1 O", "bonds_made": "2 In–O"}, "atoms_within_3.5_Å_xyz": "H 0.00 0.00 0.00; In 0.44 1.11 1.68; In 1.01 -1.86 0.08; In 1.04 1.26 -1.67; O -1.92 0.70 1.38; O 1.95 1.63 0.29; O 1.80 -0.74 -1.70; O -0.59 -2.24 1.52; O 2.09 -0.88 1.69; In -2.40 -1.32 0.87; In -1.96 2.36 -0.12; O -0.25 -2.73 -1.47; O -0.28 2.79 -1.36; O -0.32 0.28 -3.11; O -0.35 3.12 1.23", "H's_wavenumbers_cm⁻¹": [988, 904, 750], "formation_energy_eV": {"r²SCAN": 2.41, "HSE06": 2.29, "DD-PBE0": 2.55, "HISS": 2.94, "HSE06, relaxed": 2.33}, "of_which_the_images'_correction_in_r²SCAN_eV": 0.07, "to_add_for_a_free_energy_eV": {"for its H, against 0.05 bar of H₂": {"100 °C": 0.28, "250 °C": 0.4}, "note": "Those two gases can't be in equilibrium together. In H₂, water sets a far lower potential for O, which wasn't calculated."}}, {"charge": "0", "starting_structures": "2, of which 2 gave electrons to the conduction band", "no_form": "r²SCAN found none here, and the hybrids weren't tried."}, {"charge": "−1", "starting_structures": "97, of which 90 gave electrons to the conduction band", "hydrogen_is": "H on metal", "hydrogen": [{"nearest_O_Å": 2.462, "its_metals": "In at 1.97 Å (6 O), In at 2.01 Å (5 O)", "Bader_charge_e": -0.52}], "trapped_electrons": {"of_the_highest_filled_level": "In with 4 O has 22% (and gains 0.74 e), In with 5 O has 8% (and gains 0.25 e), In with 5 O has 5% (and gains 0.12 e)", "closest_of_those_metals": "In–In at 3.30 Å, against 3.28 in the perfect film"}, "from_the_chosen_site_Å": 0.52, "film's_change": {"furthest_move": "O by 3.15 Å", "move_over_0.5_Å": "6 O and 2 In", "bonds_broken": "9 In–O", "bonds_made": "7 In–O"}, "atoms_within_3.5_Å_xyz": "H 0.00 0.00 0.00; In 0.51 1.15 1.52; In 1.02 -1.72 -0.18; O -1.97 0.74 1.29; In 0.91 1.55 -1.80; O 2.10 -0.29 -1.50; O -0.58 -2.20 1.27; O 2.07 -0.74 1.48; O 1.94 1.87 0.16; In -2.41 -1.25 0.66; In -1.93 2.32 -0.30; O -0.19 -2.65 -1.73; O -0.07 0.18 -3.30; O -0.31 3.16 0.94; O 0.31 0.20 3.40", "H's_wavenumbers_cm⁻¹": [1120, 943, 829], "trapped_electrons'_Kohn–Sham_level_eV": {"r²SCAN": 0.42, "HSE06": 0.06, "DD-PBE0": -0.49, "HISS": -0.34, "HSE06, relaxed": -0.14}, "formation_energy_eV": {"r²SCAN": 6.48, "HSE06": 5.99, "DD-PBE0": 5.76, "HISS": 6.04, "HSE06, relaxed": 5.92}, "of_which_the_images'_correction_in_r²SCAN_eV": 0.06, "to_add_for_a_free_energy_eV": {"note": "Those two gases can't be in equilibrium together. In H₂, water sets a far lower potential for O, which wasn't calculated."}}], "level_(+1/−1)_from_the_conduction_edge_eV": {"r²SCAN": 2.04, "HSE06": 1.85, "DD-PBE0": 1.6, "HISS": 1.55, "HSE06, relaxed": 1.8}, "stable_charge_at_the_conduction_edge,_before_any_hop": {"r²SCAN": "+1", "HSE06": "+1", "DD-PBE0": "+1", "HISS": "+1", "HSE06, relaxed": "+1"}, "those_methods_agree_on_it": true, "formation_energy_of_this_site's_vacancy_with_no_H,_before_any_settling_elsewhere,_by_charge_eV": {"+2": {"r²SCAN": 1.47, "HSE06": 1.37, "DD-PBE0": 1.9, "HISS": 2.36, "HSE06, relaxed": 1.46}}, "energy_of_filling_it_from_H₂,_for_each_H,_with_electrons_at_the_conduction_edge_eV": {"from charge +2 to +1": {"r²SCAN": 0.94, "HSE06": 0.92, "DD-PBE0": 0.65, "HISS": 0.58, "HSE06, relaxed": 0.87}}, "notes": ["At charge −1, in r²SCAN, HSE06 and relaxed HSE06, the highest filled level lies over the conduction edge or within 0.3 eV of it, so in a larger cell the band may take its electrons.", "At charge −1, the film doesn't go back once the defect is undone, but in r²SCAN stays 1.01 eV over where it began."], "note_on_the_runs": "A run of rough relaxations has up to four, with the time of all and the steps of the longest.", "run_times": ["rough r²SCAN relaxations of a search, in our DFT code, 52 runs (150 atoms): 38 to 1,527 s each on 4 vCPUs (AMD EPYC, AMD EPYC 9755, Intel Xeon).", "relaxations with a learned potential, and not DFT (150 atoms): 7 s on one shared H100.", "r²SCAN relaxation and single point, in our DFT code, 4 runs (150 atoms): 117 to 267 s each on 8 vCPUs (AMD EPYC, AMD EPYC 9755, Intel Xeon).", "single points in HSE06, DD-PBE0, HISS, with the search for lower states, in our DFT code (150 atoms): 1,762 s on 16 vCPUs (Intel Xeon).", "HSE06 relaxation and single point, in our DFT code (150 atoms): 1,089 s on 16 vCPUs (Intel Xeon).", "r²SCAN force constants by finite differences, in our DFT code, 3 runs (150 atoms): 179 to 459 s each on 8 vCPUs (AMD EPYC, AMD EPYC 9755, Intel Xeon).", "single points in HSE06, DD-PBE0, HISS, with the search for lower states, in our DFT code, 2 runs (150 atoms): 38 to 49 s each on one H100.", "HSE06 relaxation and single point, in our DFT code, 2 runs (150 atoms): 21 to 22 s each on one H100.", "the molecule O₂ in each method, in our DFT code (2 atoms): 202 s on 8 vCPUs (AMD EPYC).", "the molecule H₂ in each method, in our DFT code (2 atoms): 105 s on 8 vCPUs (AMD EPYC).", "single points in r²SCAN, HSE06, DD-PBE0, HISS, with the search for lower states, in our DFT code (150 atoms): 1,859 s on 32 vCPUs (AMD EPYC).", "single points in HSE06, with the search for lower states, in our DFT code (150 atoms): 947 s on 32 vCPUs (AMD EPYC)."]}